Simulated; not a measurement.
{"formula": "Ag2Al2Te3S", "space_group": "C2", "property": "point defect", "of": {"defect": "F on Te's site", "site": ["Te", "2a", 0, 0.7032, 0]}, "method": {"name": "r²SCAN+rVV10 supercell at one k-point, searched from several starting structures in PBEsol, corrected for its size, and set against HSE06's band edges", "program": "VASP 6.6.1, with our DFT code for the band edges and the permittivity, and pydefect 0.10.1 for the correction", "known_error": "Twenty donors' levels were 0.15 eV from measured ones on average, but the seven deeper than 0.1 eV were 0.4 off and the worst 1.4; formation energies were 0.5 eV off for Schottky and Frenkel pairs, nearly all in halides, and a like calculation of neutral oxygen vacancies was 0.8 eV off."}, "notes": ["Charges from +1 to −1 were calculated, in a supercell of 48 atoms whose images lie 11.5 Å apart. There, at one mean-value k-point, away from Γ, VASP relaxed 13 defect structures with PBEsol, and then, with r²SCAN+rVV10, the best at each charge that the defect held. A relaxation stops, often at its first step in the second functional, once it is predicted to gain under 4 meV more in the first or 8 meV in the second, and that gain is counted. One that runs out of steps may have up to 50 meV left. The size correction (after Kumagai and Oba) uses a static permittivity of 8.9 to 9.5 by axis. Of two sites it is on the one that is lowest at a charge of +1, by 0.23 eV in PBEsol. Its other charges were started only there, and on another site its levels may differ.", "F₂ is taken as no richer than at 1000 K and 1 bar, and all else is at 0 K.", "Only the nearest neighbours are listed, so longer bonds may be left out.", "The remaining notes are on the crystal's structure and ground state.", "r²SCAN+rVV10 puts Cu's and Ag's filled d levels too high, so such a compound's gap is typically 0.6 to 1.1 eV too narrow, and can close."], "caution": "Some of these results are doubtful; see the notes after them.", "values": {"host_band_gap_eV": 2.15, "stable_charges": [1, -1], "transition_levels": [{"charges": "+1/-1", "above_valence_band_eV": 1.17, "below_conduction_band_eV": 0.98}], "formation_energy_with_fermi_level_at_valence_band_top_eV": {"+1": 1.09, "0": 2.66, "-1": 3.44}, "formation_energy_with_fermi_level_in_mid_gap_eV": 2.17, "growth_for_these_energies": {"favours_the_defect": "most", "chemical_potentials_from_elements_at_0_K_eV": {"F": -4.84, "Te": -0.24}, "in_equilibrium_with": ["the phases into which the crystal would decompose, in its place", "elemental Ag", "solid Ag₂Te from the Materials Project", "solid AgAlTe₂ from the Materials Project", "solid AlF₃ from the Materials Project"]}}, "structure": {"cell": {"a": 12.931, "b": 6.252, "c": 6.12, "beta": 116.75}, "sites": [["Ag", "4c", 0.1121, 0, 0.8313], ["Al", "4c", 0.1183, 0.4647, 0.3849], ["Te", "2a", 0, 0.7032, 0], ["Te", "4c", 0.2476, 0.2207, 0.2635], ["S", "2b", 0, 0.2751, 0.5]], "relaxed_in": "r²SCAN+rVV10", "starting_structure": "a calculated one, made by putting other elements into a structure from the Materials Project or the Crystallography Open Database and relaxing it with the learned potential PET-OMat"}, "ground_state": {"method": "r²SCAN+rVV10", "program": "our DFT code", "energy_above_hull_meV_per_atom": 37, "magnetic_order": "none"}, "notes_on_the_results": {"notes": ["Aligned by the mean electrostatic potential, HSE06's valence-band top lies 0.35 eV below r²SCAN+rVV10's, and its conduction-band bottom 0.12 eV above r²SCAN+rVV10's, whose gap is 1.69 eV with the supercell's settings. These values leave out spin–orbit coupling, which narrows the ground state's gap by 0.09 eV. Unless it is said below, a deep level stays put while those edges move, so its depth changes by that edge's shift.", "The level (+1/−1) takes more than one electron at once (negative U), and there the charge 0 lies 0.40 eV higher.", "At a charge of +1, it has 2 Al at 1.87 Å, where Te had 2 Al at 2.62 Å and 2 Ag at 2.82 Å (of which 2 Ag are now 4.15 Å away), and lies 1.1 Å off the site. At a charge of −1, it has 2 Al at 1.77 to 1.95 Å, where Te had 2 Al at 2.62 Å and 2 Ag at 2.82 Å (of which 2 Ag are now 3.10 to 3.27 Å away), and lies 1.7 Å off the site, and one Ag atom has moved 1.4 Å towards the defect's site.", "These energies put the crystal 37 meV per atom above its competing phases of other formulas, so it is taken as level with them, which narrows the chemical potentials' range or fixes them.", "The following capture's numbers are only for information, and aren't settled, since its level may in truth be shallow. At a charge of 0 the defect can capture an electron from the conduction-band bottom, which frees 1.38 eV. The atoms then move, by 23.4 amu^½ Å in mass-weighted distance, and give 0.89 eV to phonons, so the emission peaks at 0.49 eV. Of that relaxation, 0.05 eV is the correction for the cell's size, mostly for the ions' polarisation beyond it. The motion and its forces are only those within the cell. By the forces that set off that motion, the phonons' mean energy is 19 meV, and so the Huang–Rhys factor is 48. That makes the band 0.30 eV wide at half its height in the cold, and 0.52 eV at 300 K. The two states' parabolas cross 0.07 eV up, which is the classical barrier to capture without light. Any error in HSE06's gap passes into these energies. This capture is at the level (0/−1), 0.78 eV above the valence-band top and 1.38 eV below the conduction-band bottom. That isn't among the levels above, since the state at a charge of 0 misses being stable by 0.40 eV where it comes nearest. In that state, with one unpaired electron and 60% of the atoms' spin on one Ag, one Te and one Al, it has 2 Al at 1.77 to 2.00 Å, where Te had 2 Al at 2.62 Å and 2 Ag at 2.82 Å (of which 2 Ag are now 3.19 to 3.93 Å away), and lies 1.3 Å off the site, and one Ag atom has moved 0.9 Å towards the defect's site.", "These further numbers aren't settled. At a charge of 0 the search for a trapped electron found one that is bound by 0.62 eV, but only 24% of it lies on its leading atom. The distortion that traps the electron costs 1.24 eV, so that its light would peak at 0.29 eV."]}, "run_times": {"this_property": ["Our DFT code, r²SCAN single point, 2 runs (8 atoms): 8 s (48 k-points) and 11 s (180 k-points) on 4 vCPUs.", "Our DFT code, r²SCAN single point with band energies, 3 runs (8 atoms): from 8 s (48 k-points, bands at 5 k-points) to 20 s (48 k-points, bands at 106 k-points) on 4 vCPUs, summing to 36 s.", "Our DFT code, HSE06 single point with band energies (8 atoms, 50 k-points, bands at 4 k-points): 2.2 min on 16 vCPUs (AMD EPYC).", "Our DFT code, r²SCAN DFPT Γ-point phonons, permittivity and Born charges with their ground state (8 atoms, 72 k-points, further k-points of its own for the field's response): 76 s on 16 vCPUs (Intel Xeon).", "pydefect, finite-size charge corrections, 17 runs: 2 to 3 s each on 4 vCPUs, summing to 37 s.", "Its runs, timed or not, include those on the perfect crystal, and any on an element, but not those behind its hull of competing phases."]}}